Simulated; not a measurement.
{"formula": "SrZnOTe", "space_group": "Pnma", "property": "band gap under pressure", "method": {"name": "r²SCAN, from cells of slightly less and more volume with the shape and atoms relaxed, at 0 K", "program": "dft", "known_error": "In our tests of r²SCAN on nine mostly stiff crystals without moments, the gap's dE/d ln V was on average 1.0 eV from the measured one and its dE/dP 7 meV per GPa, though a soft crystal's error per GPa can be many times that."}, "notes": ["The slopes leave out spin–orbit coupling, which can change them.", "The remaining notes are on the crystal's structure and ground state.", "The gap of an oxide of Zn, Cd, In or tetravalent Sn in r²SCAN is often half the real one.", "With spin–orbit coupling a gap in r²SCAN is usually too narrow, so it needn't be nearer the real one than the gap without."], "caution": "The crystal's structure or ground state is in some doubt; see the notes after the results.", "values": {"gap_slope_with_pressure_meV_per_GPa": 88.4, "gap_slope_with_log_volume_eV": -4.42, "least_direct_gap_slope_with_log_volume_eV": -4.42, "hydrostatic_bulk_modulus_GPa": 50.0}, "structure": {"cell": {"a": 6.432, "b": 4.286, "c": 13.772}, "sites": [["Sr", "4c", 0.2323, 0.25, 0.1108], ["Zn", "4c", 0.1388, 0.25, 0.802], ["O", "4c", 0.3312, 0.25, 0.6924], ["Te", "4c", 0.2353, 0.25, 0.4075]], "relaxed_in": "r²SCAN", "starting_structure": "a calculated one from the Open Quantum Materials Database"}, "ground_state": {"method": "r²SCAN", "program": "dft", "energy_above_hull_meV_per_atom": 47, "band_gap_eV": 2.4, "band_gap_with_spin_orbit_eV": 2.29, "magnetic_order": "none"}, "notes_on_the_results": {"notes": ["With 2% less and more volume (steps of 0.02 in ln V), and the shape and atoms relaxed, the pressure changes by +1.05 and −0.95 GPa, which is a bulk modulus of 50.0 GPa. Each 1% of volume changes a by 0.20%, b by 0.21% and c by 0.59%.", "The r²SCAN gap changes by +91 meV when squeezed and by −86 meV when stretched, so dE/d ln V is −4.42 eV and dE/dP is 88.4 meV per GPa.", "The gap stays direct, so the least direct gap has nearly the same slope.", "The remaining notes are on the crystal's structure and ground state.", "Another structure of this formula, one from OQMD in space group P6_3mc, lies 34 meV per atom below the crystal."]}, "run_times": {"this_property": ["r²SCAN relaxation in a fixed cell, 8 runs (16 atoms, 96 k-points): from 10 s (4 steps) to 53 s (6 steps) on 16 vCPUs, summing to 3.6 min.", "r²SCAN single point with band energies, 3 runs (16 atoms, 24 k-points, bands at 39 k-points): 10 to 17 s each on 16 vCPUs (Intel Xeon), summing to 42 s.", "Together these used 70 vCPU-minutes."]}}